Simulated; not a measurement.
{"formula": "Dy2Fe14Al3", "space_group": "R-3m", "property": "magnetic ground state among collinear orders", "method": {"name": "r²SCAN", "program": "our DFT code", "known_error": "On metals of V to Ni other than oxides and halides in our tests, it told rightly whether a magnet has a net moment or is an antiferromagnet in 82 of 96, made strong magnets' net moments 14% too large on average, and gave moments to 13 of 22 that have no magnetic order. Its competing phases and elements may have used any of our builds. Put on one zero, their energies agreed within 0.13 meV per atom in nine of ten, but about one magnetic run in fifty ended in another state."}, "notes": ["The moments are spins alone, and a site's is that within a sphere whose radius is about 0.4 of its atom's shortest bond.", "A label such as Fe1 counts that element's sites, in the structure's order.", "Moments that are too large can reverse the polarisation's sign, as they do in iron.", "Dy is calculated as trivalent, with its 4f electrons held in the core, so their moment and levels are left out. Its PAW file is pslibrary's, regenerated with an added f projector that was set by agreement with VASP.", "r²SCAN puts the magnetic metals Cr, Fe and Co too low in energy beside many of their compounds, so one that has been made can seem unstable, most of all where that element is among its competing phases.", "In our tests r²SCAN made most magnetic metals' net moments too large, a few by over half. A weak moment can be several times too large, and even a large one may not be real."], "caution": "Some of these results are doubtful; see the notes after them.", "values": {"magnetic_order_without_4f_moments": "ferromagnetic", "kind_of_order_is_decided_in_this_method": true, "net_moment_without_4f_moments_μB_per_formula_unit": 34.02, "magnetisation_without_4f_moments_T": 1.48, "site_moments_without_4f_moments_μB": {"Dy": -0.27, "Fe1": 2.8, "Fe2": 2.73, "Fe3": 2.6, "Al": -0.14}, "spin_polarisation_at_fermi_level_percent_without_4f_moments": -58, "list_of_orders": [{"order": "parallel spins", "energy_meV_per_magnetic_atom": 0}, {"order": "spins opposed in none of the Fe1–Fe1 pairs at 2.39 Å, 1/3 of the Fe3–Fe3 pairs at 2.45 Å, none of the Fe2–Fe3 pairs at 2.56 Å and none of the Fe1–Fe3 pairs at 2.67 Å", "energy_meV_per_magnetic_atom": 47}, {"order": "spins opposed in none of the Fe1–Fe1 pairs at 2.39 Å, all of the Fe3–Fe3 pairs at 2.45 Å, none of the Fe2–Fe3 pairs at 2.56 Å and none of the Fe1–Fe3 pairs at 2.67 Å", "energy_meV_per_magnetic_atom": 105}, {"order": "spins opposed in all of the Fe1–Fe1 pairs at 2.39 Å, none of the Fe3–Fe3 pairs at 2.45 Å, half of the Fe2–Fe3 pairs at 2.56 Å and none of the Fe1–Fe3 pairs at 2.67 Å", "energy_meV_per_magnetic_atom": 212}]}, "structure": {"cell": {"a": 8.519, "c": 12.78}, "sites": [["Dy", "6c", 0, 0, 0.3484], ["Fe", "6c", 0, 0, 0.0937], ["Fe", "18f", 0.2947, 0, 0], ["Fe", "18h", 0.1658, 0.8342, 0.4938], ["Al", "9d", 0.5, 0, 0.5]], "relaxed_in": "r²SCAN", "starting_structure": "a calculated one from the Materials Project"}, "ground_state": {"method": "r²SCAN", "program": "our DFT code", "energy_above_hull_meV_per_atom": 86}, "notes_on_the_results": {"notes": ["By their coarse meshes of k-points, the list's energies can be several meV off.", "The polarisation is averaged over about 0.1 eV, and is negative since it favours the minority spin.", "The opposed moments on Dy are too small to count in the order's name, and over 0.5 μB they would make it ferrimagnetic.", "This is the lowest state found from 13 collinear starts. The list's distances and energies, per Fe, are from rougher runs with fewer k-points, on the structure relaxed from parallel spins. With the two compared states relaxed and with the full k-points, the best other state lies 38 meV per Fe higher. The list leaves out further states, from +115 up."]}}